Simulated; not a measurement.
{"formula": "LaNiRhAl2", "space_group": "P4/nmm", "property": "optical response and colour of a metal", "method": {"name": "r²SCAN", "program": "dft", "known_error": "In our tests on 21 metals, its reflectance near 633 nm missed the measured one by 4 percentage points in the median, but by 19 to 28 in copper, TiN and AuAl₂, and in an earlier test by 38 in VN."}, "notes": ["The spectrum is that of independent particles, without local fields or spin–orbit coupling. The free electrons' damping isn't calculated, but taken as 0.1 eV. The transitions between bands are smeared by 0.1 eV, and their lifetimes, which would smooth peaks and dips, are left out.", "A reflectance is a flat surface's at normal incidence, and the colour is that of its mirror reflection in daylight. They and ε are means over polarisations. The film is free-standing and has that mean ε, and the sunlight is AM1.5G. The sphere is far smaller than the wavelength, and a value for a range is a mean over photon energy.", "r²SCAN misplaces the f levels of La, so the transitions from or to them are unreliable.", "The lowest plasmon is taken as the first energy at which ε₁ rises through zero with an ε₂ under 2, or under 5 if that zero is sharp. The strongest peak of energy loss can lie far higher. Over 8 eV ε₁ often grazes zero, so the plasmon can be many eV wide, and another zero could have counted. Its energy hasn't been tested against measurement."], "structure": {"origin_choice": 2, "cell": {"a": 4.294, "c": 9.845}, "sites": [["La", "2c", 0.25, 0.25, 0.2454], ["Ni", "2c", 0.25, 0.25, 0.6263], ["Rh", "2a", 0.75, 0.25, 0], ["Al", "2b", 0.75, 0.25, 0.5], ["Al", "2c", 0.25, 0.25, 0.8761]], "relaxed_in": "r²SCAN", "starting_structure": "a calculated one from the Open Quantum Materials Database"}, "values": {"unscreened_plasma_energy_of_free_electrons_eV": 3.59, "least_unscreened_plasma_energy_over_polarisations_eV": 2.66, "polarisation_of_plasmon_and_onset": "across c", "lowest_plasmon_eV": 13.54, "interband_onset_eV": null, "reflectance_percent": {"450 nm": 56, "550 nm": 58, "633 nm": 55, "650 nm": 55}, "permittivity_at_633_nm": {"ε1": -1.7, "ε2": 21}, "interband_ε2": {"0.5 eV": 68, "0.75 eV": 58, "1 eV": 43, "1.25 eV": 28, "1.5 eV": 23, "2 eV": 20, "3 eV": 9.6, "5 eV": 6.4}, "plasmonic_quality_−ε1/ε2_at_633_nm": 0.08, "colour_CIELAB": {"L*": 80, "a*": -2, "b*": 1, "C*": 2}, "sunlight_absorbed_by_an_opaque_piece_percent": 39, "daylight_through_a_10_nm_film_percent": 23, "width_of_hyperbolic_range_eV": 0.0, "absorption_of_a_small_sphere_in_water_um2_per_um3": {"400 to 700 nm": 19, "700 to 1350 nm": 5.4}, "mean_interband_ε2_from_800_to_2500_nm": 43}, "ground_state": {"method": "r²SCAN", "program": "dft", "energy_above_hull_meV_per_atom": 48, "magnetic_order": "none"}, "notes_on_the_results": {"notes": ["The free electrons' plasma energy is 3.59 eV (4.0 across c and 2.7 along c). The plasmon is given for light polarised across c, where the crystal conducts best. That polarisation's ε₁ first rises through zero at 5.71 eV, but with an ε₂ of 4.2 that is too damped to count as a plasmon. With such a loss a zero counts only if its width is under a fifth of its energy, and this one's width is 1.93 eV. The lowest zero that is sharp, or has little loss, is the plasmon at 13.54 eV.", "Up to 8 eV, the mean ε₂ of the transitions between bands has local peaks of 9.3 at 4.6 eV and 6.3 at 6.6 eV. For light polarised across c, the ε₂ of the transitions between bands is already over 1 at 0.3 eV, the lowest energy that is looked at, so no onset is given. A clear window, in which it stays under 1 just above the plasmon, is looked for only where the plasmon lies under 5 eV.", "At 633 nm, depending on the polarisation, it reflects 57% across c and 51% along c, a contrast of 6 points.", "The absorption of a small sphere of it in water has no strong, clear peak between 0.5 and 5 eV, but rises to 82 μm² per μm³ by 5 eV. The sphere's plasmon needs ε₁ near −3.5 and a small ε₂.", "From 3.68 eV to 4.58 eV, ε₁ is negative for one polarisation and positive for another, and that is the widest of several such stretches. But to count as hyperbolic it has to be larger in size than ε₂ in both, and no such range is 0.05 eV wide. Within that stretch it comes nearest at 3.80 eV, where ε is −0.94 + 6.7i across c and 1.1 + 7.7i along c."]}, "run_times": {"this_property": ["r²SCAN single point with independent-particle optics (10 atoms, 294 k-points, 147-point k-mesh for the optics, 152 bands, k·p interpolation between the k-points): 79 s on 4 vCPUs (AMD EPYC)."]}}